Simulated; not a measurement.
{"formula": "Sr2ZnBiN", "space_group": "P2_1/m", "property": "surface energy and band edges", "of": {"face": "(0 0 1)", "termination": "Sr, with Bi at 0.53 Å beneath it as cut"}, "method": {"name": "r²SCAN+rVV10 on a slab, with HSE06 for the band edges that are marked so", "program": "dft", "known_error": "In our tests on ten faces, ionisation energies were on average 0.4 eV off in HSE06 and 0.8 in r²SCAN, and up to 1.1 and 1.7 too low (MgO), and seven faces' affinities 0.3 and 0.4 eV off on average, and up to 0.9 and 1.2; the surface energy is untested."}, "notes": ["The band edges are the crystal's own, and leave out the face's states in the gap.", "The cut breaks 13.2 Sr–Bi (3.50 Å) bonds per nm², for the two new faces together.", "The slab is bare and stoichiometric. A learned potential (PET-OMat) chose its cut and starting positions, from which r²SCAN+rVV10 relaxed it, with its middle held. A reconstruction may have been missed.", "The remaining notes are on the crystal's structure and ground state.", "Without spin–orbit coupling, the gap in r²SCAN+rVV10 of a compound of Pb, Bi or Po can be far wider than the real one, as it is in PbTe and Bi₂Te₃.", "With spin–orbit coupling a gap in r²SCAN+rVV10 is usually too narrow, so it needn't be nearer the real one than the gap without."], "values": {"surface_energy_J_per_m2": 0.66, "ionisation_energy_eV": 2.45, "electron_affinity_eV": 1.99, "ionisation_energy_hse06_eV": 2.52, "electron_affinity_hse06_eV": 1.8, "gap_at_face_eV": 0.31, "filled_surface_states_above_valence_top_eV": 0.15, "tensile_surface_stress_averaged_over_directions_N_per_m": 0.4, "outer_atoms_move_out_from_slab_middle_A": {"Sr": -0.15}}, "structure": {"cell": {"a": 7.15, "b": 4.231, "c": 8.881, "beta": 108.7}, "sites": [["Sr", "2e", 0.1925, 0.25, 0.3654], ["Sr", "2e", 0.1936, 0.25, 0.969], ["Zn", "2e", 0.555, 0.25, 0.7622], ["Bi", "2e", 0.686, 0.25, 0.303], ["N", "2e", 0.834, 0.25, 0.8332]], "relaxed_in": "r²SCAN+rVV10", "starting_structure": "a guess, made by putting other elements into another crystal's structure, and relaxing or resizing it with learned potentials", "slab": {"atoms": 30, "thickness_A": 25.2, "surface_cell": {"a": 4.23, "b": 7.15, "gamma": 90.0}}}, "ground_state": {"method": "r²SCAN+rVV10", "program": "dft", "energy_above_hull_meV_per_atom": 0, "magnetic_order": "none"}, "notes_on_the_results": {"notes": ["The values leave out spin–orbit coupling, which takes the crystal's gap from 0.46 to 0.36 eV, and can move both band edges."]}, "run_times": {"this_property": ["The learned potential PET-OMat, first guess at the structure, which DFT may not use (10 atoms): 13 s on 4 vCPUs (AMD EPYC).", "The learned potential PET-OMat, screening and relaxations of candidate slabs, 3 runs (at most 128 atoms): from 46 s (1 face) to 4.8 min (14 faces) on 16 vCPUs (AMD EPYC), summing to 6.5 min.", "r²SCAN+rVV10 relaxation in a fixed cell, 7 runs (cell with vacuum): from 16 s (20 atoms, 18 k-points, 4 steps) to 44 s (30 atoms, 36 k-points, 4 steps) on 16 vCPUs (AMD EPYC), summing to 3.2 min.", "r²SCAN+rVV10 single point, 8 runs: from 11 s (20 atoms, 15 k-points, cell with vacuum) to 51 s (30 atoms, 78 k-points, cell with vacuum) on 16 vCPUs (AMD EPYC), summing to 3.3 min.", "r²SCAN+rVV10 single point, 4 runs: from 15 s (10 atoms, 140 k-points) to 22 s (20 atoms, 12 k-points, cell with vacuum) on 4 vCPUs (AMD EPYC), summing to 73 s.", "r²SCAN+rVV10 single point with band energies, 3 runs (30 atoms, cell with vacuum): from 38 s (28 k-points, bands at 26 k-points) to 73 s (78 k-points, bands at 21 k-points) on 16 vCPUs (AMD EPYC), summing to 2.5 min.", "r²SCAN+rVV10 single point with band energies, 2 runs (10 atoms, bands at 1 k-point): 12 s (60 k-points) and 12 s (72 k-points) on 4 vCPUs (AMD EPYC).", "HSE06 single point with band energies (10 atoms, 60 k-points, bands at 1 k-point): 19 s on 16 vCPUs (AMD EPYC).", "HSE06 single point, 3 runs (20 atoms, cell with vacuum): from 34 s (8 k-points) to 55 s (15 k-points) on 16 vCPUs (AMD EPYC), summing to 2.2 min.", "Together these used 4.9 vCPU-hours.", "These runs were for 3 cuts of its faces together."]}}